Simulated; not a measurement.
{"formula": "Bi2MnF8", "space_group": "C2/m", "property": "altermagnetism and spin splitting", "method": {"name": "r²SCAN+U (U = 1.7 eV on Mn)", "program": "dft", "known_error": "Its classing of a given order agreed with a second analysis for all 137 antiferromagnets in our tests, so it is as sure as the calculated order and structure."}, "notes": ["The values leave out spin–orbit coupling.", "The remaining notes are on the crystal's structure and ground state.", "In our tests on five chlorides and bromides, the gap in r²SCAN with a U was up to 1.5 eV too narrow. We have tested no fluoride, whose gap may be several eV too narrow.", "With spin–orbit coupling a gap in r²SCAN+U is usually too narrow, so it needn't be nearer the real one than the gap without.", "r²SCAN+U can choose the wrong magnetic order, or give one to a crystal that really has none."], "structure": {"cell": {"a": 13.727, "b": 3.931, "c": 5.352, "beta": 110.99}, "sites": [["Bi", "4i", 0.3364, 0, 0.3347], ["Mn", "2a", 0, 0, 0], ["F", "4i", 0.0939, 0, 0.4262], ["F", "4i", 0.1579, 0, 0.9565], ["F", "4i", 0.2879, 0, 0.6938], ["F", "4i", 0.4844, 0, 0.2219]], "relaxed_in": "r²SCAN+U (U = 1.7 eV on Mn)", "starting_structure": "a calculated one from the Alexandria database"}, "values": {"is_altermagnet": false, "largest_spin_moment_within_a_sphere_μB": 4.35}, "ground_state": {"method": "r²SCAN+U", "program": "dft", "energy_above_hull_meV_per_atom": 44, "magnetic_order": "antiferromagnetic"}, "notes_on_the_results": {"notes": ["In the calculated order, spins are opposed in all of the Mn–Mn pairs at 3.93 Å and in all at 5.35 Å. The real crystal's pattern can be another.", "It isn't an altermagnet, since a translation takes one spin's atoms to the other's, which makes the two spins' bands the same at every k-point. None of the orders that were searched is one."]}}